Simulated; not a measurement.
{"material": "amorphous SiO₂/largely crystalline HfO₂ with an oxide layer of 50% Ba and 50% Dy", "family": "dipole layers between amorphous silica and largely crystalline hafnia", "design": {"dopant": "Dy", "codopant": "Ba", "share": 50}, "added_cations_1e14_per_cm2": {"Ba": 3.63, "Dy": 3.63}, "method": "Learned potentials made this structure. NEP89 quenched the two films, and PET-MAD relaxed them, and then, with every mass set to 25 u, melted the middle of the stack at 5000 K, held it at 3200 K for 4.5 ps, cooled it to 1400 K in 9 ps and then to 100 K, and relaxed it. r²SCAN in our DFT code at 500 eV (PAW, Γ point, dipole correction) then relaxed it for up to 12 steps, towards 0.12 eV/Å. Atoms tagged 0 stayed where the potentials put them, and those tagged 2 moved as one body. The undoped stacks' and crystalline oxides' values were calculated beforehand in our DFT code, with the same PAW files. A threshold shift is the vacuum step of a blank, which is the same stack with a layer of HfO₂, less this stack's. The learned potential is poor for open 4f shells, so it melted Y in place of Dy, and only the DFT relaxation tells the two apart. There Dy is trivalent, with its 4f electrons held in the core, so their levels are left out of the gap.", "check_against_measurements": "This method missed its check: for six elements, differences between mean shifts were 0.32 V off, where 0.25 was allowed and predicting no change gives 0.44. That supports a large change's direction, and not its size. The other quantities are unchecked. No measured shift was compared for Ba. Measured with Dy alone, in other stacks: about −0.25 V from a 1 nm cap, of which an unknown share reached the interface (Van Elshocht et al., Journal of Vacuum Science and Technology B 27, 209, 2009).", "limits": "There is no silicon channel, gate metal or fixed charge, and the layer was put at the interface by hand. The potentials have no explicit long-range electrostatics. PET-MAD's energies favour large dipoles more than r²SCAN's do, so it probably exaggerates differences between layers. The slab's free faces can set its gap. The melt's height is fixed by an assumed volume for each oxide, which the added thickness mostly repeats.", "note": "This is one small glass. Its step scatters from glass to glass by 0.6 to 1.2 V, depending on the layer, so only the mean of many is a prediction. A state's shares are as our DFT code divides it among the atoms, and another division would give other shares.", "caution": "Some of these results are doubtful; see the notes after them.", "zero_of_the_shifts": "The blank only adds HfO₂ to HfO₂, which should shift nothing, yet its vacuum step lies 0.26 ± 0.05 V from that of the stack with no layer, for an unknown cause. So the zero of these shifts is unsure by about that much, and those from the blank were mostly more negative than the measured ones.", "threshold_shift_of_all_cells_V": {"mean": -0.98, "standard_error": 0.08, "cells": 128, "mean_from_the_stack_with_no_layer": -0.715}, "r2SCAN": {"vacuum_step_hafnia_less_silica_eV": 0.726, "slab_gap_eV": 3.154, "highest_filled_state_shares": {"O": 0.92, "Si": 0.0, "Hf": 0.04, "Dy": 0.03, "Ba": 0.01}, "lowest_empty_state_shares": {"O": 0.63, "Si": 0.34, "Hf": 0.0, "Dy": 0.0, "Ba": 0.03}, "threshold_shift_V": -2.548, "largest_force_left_eV_per_angstrom": 0.283, "dopants": {"Ba": {"effective_coordination_number": 5.49, "oxygen_bond_angstrom": 2.701, "share_of_its_oxygens_on_Si": 0.74, "share_of_its_oxygens_on_Hf": 0.3}, "Dy": {"effective_coordination_number": 5.8, "oxygen_bond_angstrom": 2.267, "share_of_its_oxygens_on_Si": 0.5, "share_of_its_oxygens_on_Hf": 0.55}}, "Si_O_Si_bridges": 42, "oxygens_on_one_Si": 12, "O_O_bonds": 0}, "structure_from_the_learned_potentials": {"cell_angstrom": [10.5, 10.5, 29.0], "elements": "O O Si O O O O O O Si Si Si Si O O Si O Si O O O Si Si O O Si O O Si O O O O Si O Si Si O O Si O O O O O O O O Si O O O Si O O O O Si Si Si Si O Si Si O O O O O Si O O Hf O O Hf O Hf Hf O O O Hf Hf O O Hf O Hf O Hf O O O Hf O Hf O O O O O Hf O O O O O O O O O O O O O O O O Hf O O Hf Hf O O O Hf O O Hf Hf O O O Hf O O Hf Hf O Hf Hf Hf O O O O O Dy O Ba Dy Ba Dy O O Dy O Ba O Ba", "tags": "110010010100100011101110111010101001111001101001011001010110000100111010212121212121211122222212111112212222111211112111111211222211222212212122111111111111111111", "positions_angstrom": [[5.636, 1.881, 12.959], [4.51, 8.566, 9.788], [0.344, 5.976, 6.09], [9.718, 9.804, 5.279], [8.324, 10.242, 12.413], [4.152, 6.838, 7.777], [7.251, 0.693, 5.163], [1.396, 2.509, 14.462], [0.529, 8.757, 7.397], [9.285, 9.523, 11.381], [0.458, 9.596, 8.769], [3.5, 6.407, 6.35], [8.35, 4.793, 10.644], [6.832, 5.11, 6.64], [0.654, 3.058, 7.822], [5.507, 4.121, 6.508], [0.335, 9.635, 12.085], [1.563, 8.76, 11.455], [8.147, 5.444, 9.105], [6.113, 8.684, 7.783], [4.779, 2.915, 10.565], [4.049, 3.341, 9.164], [9.942, 6.913, 12.223], [4.323, 5.068, 5.893], [4.071, 7.339, 13.703], [4.264, 8.83, 13.192], [9.27, 3.419, 10.486], [5.189, 3.599, 8.017], [1.433, 1.984, 8.747], [5.562, 2.706, 5.636], [0.975, 3.923, 12.212], [8.28, 10.356, 7.366], [10.212, 1.641, 12.276], [6.818, 10.139, 8.049], [4.544, 0.043, 5.246], [4.534, 1.861, 11.807], [0.035, 2.835, 11.357], [8.938, 7.944, 11.495], [9.614, 9.648, 9.75], [5.759, 1.071, 5.8], [3.595, 9.379, 7.397], [7.036, 4.842, 11.464], [6.655, 10.172, 9.703], [9.48, 6.137, 7.02], [3.27, 4.684, 9.531], [8.721, 3.647, 7.37], [3.735, 7.748, 5.388], [1.587, 8.953, 9.802], [0.486, 8.895, 5.763], [3.047, 4.516, 13.812], [1.042, 7.208, 11.699], [1.92, 6.02, 6.568], [4.563, 8.34, 8.201], [1.153, 2.447, 10.234], [1.916, 9.595, 5.318], [9.884, 6.935, 13.802], [0.292, 7.362, 5.194], [5.372, 9.692, 10.643], [1.032, 2.814, 16.089], [8.717, 0.44, 5.895], [3.476, 9.358, 5.769], [0.119, 4.393, 5.611], [10.071, 3.192, 6.605], [2.147, 3.344, 13.223], [9.642, 1.796, 5.893], [0.574, 0.648, 8.393], [4.451, 0.464, 10.962], [3.035, 2.144, 8.55], [0.237, 1.389, 16.333], [8.234, 5.179, 7.507], [7.168, 8.936, 16.007], [5.866, 0.78, 7.396], [6.683, 5.756, 22.31], [10.277, 6.454, 16.644], [4.934, 6.87, 22.019], [6.603, 4.658, 18.382], [6.681, 4.383, 23.783], [4.969, 2.041, 19.722], [1.435, 3.093, 23.411], [6.647, 6.15, 20.2], [3.185, 4.384, 23.781], [4.731, 8.756, 17.856], [8.434, 8.343, 23.406], [3.225, 9.92, 18.628], [1.436, 9.598, 21.824], [4.586, 9.986, 14.225], [8.291, 1.872, 19.74], [2.402, 3.387, 16.747], [3.182, 5.756, 22.308], [3.183, 9.633, 23.782], [10.184, 0.51, 22.306], [10.184, 4.386, 23.783], [3.184, 1.943, 23.837], [6.684, 7.193, 23.835], [1.557, 7.29, 19.549], [1.435, 4.347, 21.827], [10.15, 5.052, 18.03], [6.641, 0.744, 20.184], [3.233, 3.115, 20.097], [4.76, 0.755, 18.168], [10.318, 3.869, 16.284], [8.432, 4.348, 21.828], [8.434, 3.092, 23.41], [10.26, 6.221, 20.028], [10.184, 1.944, 23.835], [3.183, 7.192, 23.833], [4.934, 1.621, 22.02], [10.184, 7.196, 23.834], [8.44, 0.625, 18.055], [4.888, 5.924, 18.208], [6.474, 1.018, 16.165], [8.432, 9.597, 21.822], [10.16, 1.178, 20.224], [1.033, 3.713, 18.955], [6.9, 4.026, 16.545], [9.703, 8.688, 18.946], [8.433, 6.872, 22.019], [8.784, 3.444, 18.513], [6.669, 3.202, 19.822], [6.458, 9.981, 17.516], [3.084, 5.93, 20.17], [8.242, 6.086, 18.197], [10.464, 10.084, 17.683], [6.683, 0.507, 22.31], [10.165, 9.365, 15.848], [3.224, 0.673, 20.253], [10.183, 9.636, 23.776], [1.435, 8.343, 23.407], [4.933, 9.594, 21.825], [1.435, 1.624, 22.02], [8.397, 7.387, 19.736], [1.5, 2.027, 19.874], [4.935, 4.345, 21.825], [6.684, 1.943, 23.836], [6.684, 9.634, 23.781], [4.934, 8.34, 23.409], [1.756, 6.005, 18.043], [8.433, 1.624, 22.019], [3.183, 0.507, 22.311], [3.087, 4.51, 18.644], [1.433, 6.873, 22.018], [5.073, 7.431, 19.49], [10.183, 5.758, 22.311], [4.935, 3.092, 23.408], [3.067, 2.225, 12.461], [3.281, 8.397, 19.962], [1.596, 0.748, 18.333], [9.607, 5.602, 11.356], [1.622, 8.756, 18.014], [6.746, 0.215, 14.017], [5.588, 8.923, 12.069], [2.07, 6.552, 15.329], [10.304, 0.592, 14.092], [4.77, 5.581, 11.878], [8.889, 7.593, 15.672], [4.799, 3.449, 18.182], [8.508, 1.453, 14.541], [8.349, 2.369, 16.436], [6.842, 8.535, 19.163], [4.694, 2.743, 15.604], [2.908, 9.104, 12.216], [1.068, 5.538, 9.517]]}, "structure_after_r2SCAN": {"cell_angstrom": [10.5, 10.5, 29.0], "elements": "O O Si O O O O O O Si Si Si Si O O Si O Si O O O Si Si O O Si O O Si O O O O Si O Si Si O O Si O O O O O O O O Si O O O Si O O O O Si Si Si Si O Si Si O O O O O Si O O Hf O O Hf O Hf Hf O O O Hf Hf O O Hf O Hf O Hf O O O Hf O Hf O O O O O Hf O O O O O O O O O O O O O O O O Hf O O Hf Hf O O O Hf O O Hf Hf O O O Hf O O Hf Hf O Hf Hf Hf O O O O O Dy O Ba Dy Ba Dy O O Dy O Ba O Ba", "tags": "110010010100100011101110111010101001111001101001011001010110000100111010212121212121211122222212111112212222111211112111111211222211222212212122111111111111111111", "positions_angstrom": [[5.538, 1.763, 12.779], [4.538, 8.5, 9.793], [0.344, 5.976, 6.09], [9.718, 9.804, 5.279], [8.313, 10.067, 12.406], [4.152, 6.838, 7.777], [7.251, 0.693, 5.163], [1.315, 2.405, 14.213], [0.529, 8.757, 7.397], [9.28, 9.486, 11.306], [0.458, 9.596, 8.769], [3.5, 6.407, 6.35], [8.273, 4.742, 10.588], [6.832, 5.11, 6.64], [0.654, 3.058, 7.822], [5.507, 4.121, 6.508], [0.313, 9.518, 12.048], [1.517, 8.634, 11.428], [8.137, 5.492, 9.085], [6.113, 8.684, 7.783], [4.69, 2.912, 10.486], [3.991, 3.337, 9.087], [9.8, 6.893, 12.196], [4.323, 5.068, 5.893], [4.161, 7.291, 13.607], [4.223, 8.809, 13.158], [9.26, 3.442, 10.278], [5.189, 3.599, 8.017], [1.464, 1.969, 8.686], [5.562, 2.706, 5.636], [0.771, 3.792, 12.116], [8.28, 10.356, 7.366], [10.059, 1.383, 11.819], [6.818, 10.139, 8.049], [4.544, 0.043, 5.246], [4.43, 1.794, 11.653], [-0.061, 2.724, 11.158], [8.949, 7.892, 11.259], [9.599, 9.684, 9.691], [5.759, 1.071, 5.8], [3.595, 9.379, 7.397], [6.906, 4.676, 11.306], [6.648, 10.178, 9.697], [9.48, 6.137, 7.02], [3.172, 4.667, 9.403], [8.721, 3.647, 7.37], [3.735, 7.748, 5.388], [1.544, 8.858, 9.78], [0.486, 8.895, 5.763], [2.955, 4.46, 13.479], [0.963, 7.093, 11.715], [1.92, 6.02, 6.568], [4.563, 8.34, 8.201], [1.207, 2.508, 10.145], [1.916, 9.595, 5.318], [9.664, 7.039, 13.749], [0.292, 7.362, 5.194], [5.343, 9.698, 10.606], [0.901, 2.869, 15.778], [8.717, 0.44, 5.895], [3.476, 9.358, 5.769], [0.119, 4.393, 5.611], [10.071, 3.192, 6.605], [2.05, 3.253, 12.994], [9.642, 1.796, 5.893], [0.574, 0.648, 8.393], [4.327, 0.428, 10.759], [3.051, 2.11, 8.424], [-0.019, 1.537, 16.069], [8.234, 5.179, 7.507], [6.972, 9.082, 15.67], [5.866, 0.78, 7.396], [6.607, 5.71, 21.822], [10.338, 6.537, 16.343], [4.858, 6.823, 21.531], [6.503, 4.683, 17.9], [6.605, 4.337, 23.294], [4.878, 2.055, 19.272], [1.359, 3.046, 22.922], [6.577, 6.108, 19.696], [3.108, 4.337, 23.292], [4.585, 8.751, 17.45], [8.358, 8.296, 22.918], [3.082, 9.896, 18.217], [1.36, 9.551, 21.335], [4.398, 10.01, 14.164], [8.205, 1.968, 19.314], [2.297, 3.431, 16.388], [3.106, 5.71, 21.819], [3.107, 9.587, 23.294], [10.108, 0.463, 21.818], [10.108, 4.339, 23.294], [3.108, 1.896, 23.348], [6.608, 7.146, 23.346], [1.544, 7.231, 19.231], [1.359, 4.301, 21.338], [10.071, 5.119, 17.627], [6.578, 0.757, 19.671], [3.137, 3.111, 19.613], [4.627, 0.758, 17.74], [10.263, 4.008, 15.835], [8.356, 4.301, 21.339], [8.358, 3.046, 22.921], [10.126, 6.366, 19.531], [10.108, 1.898, 23.346], [3.107, 7.146, 23.344], [4.858, 1.575, 21.531], [10.108, 7.149, 23.346], [8.329, 0.794, 17.648], [4.774, 5.917, 17.725], [6.411, 1.115, 15.887], [8.356, 9.551, 21.334], [10.092, 1.09, 19.681], [0.885, 3.73, 18.532], [6.76, 4.091, 16.059], [9.063, 8.718, 17.952], [8.357, 6.826, 21.53], [8.646, 3.583, 18.088], [6.562, 3.219, 19.368], [6.324, 10.065, 17.258], [3.101, 5.902, 19.74], [8.086, 6.194, 17.606], [10.268, 10.254, 17.34], [6.607, 0.46, 21.821], [10.086, 9.503, 15.517], [3.124, 0.661, 19.792], [10.107, 9.589, 23.287], [1.359, 8.296, 22.918], [4.857, 9.548, 21.337], [1.359, 1.578, 21.531], [8.207, 7.428, 19.221], [1.42, 2.033, 19.388], [4.859, 4.299, 21.336], [6.608, 1.896, 23.347], [6.608, 9.587, 23.293], [4.858, 8.294, 22.92], [1.758, 6.041, 17.66], [8.357, 1.577, 21.53], [3.107, 0.46, 21.822], [3.044, 4.514, 18.173], [1.357, 6.826, 21.529], [4.925, 7.395, 19.058], [10.107, 5.711, 21.822], [4.859, 3.045, 22.92], [2.942, 2.101, 12.27], [3.207, 8.39, 19.578], [1.593, 0.836, 17.793], [9.438, 5.521, 11.45], [1.273, 8.838, 17.976], [6.674, 0.122, 13.887], [5.574, 9.041, 12.075], [1.893, 6.494, 14.943], [10.171, 0.585, 13.847], [4.704, 5.582, 11.742], [8.751, 7.724, 15.739], [4.737, 3.441, 17.734], [8.389, 1.522, 14.156], [8.218, 2.482, 16.015], [6.597, 8.572, 18.881], [4.56, 2.655, 15.241], [2.883, 8.963, 12.14], [0.919, 5.439, 9.565]]}, "notes_on_the_results": {"known_limit": "Where our DFT code holds a lanthanide's 4f shell in the core, it uses pslibrary's PAW files with an added f projector. That projector was set by agreement with VASP, so a repeat in VASP isn't wholly independent. "}, "run_times": ["melt and quench of 2 cells with the learned potential PET-MAD, 64 runs (162 atoms): 2,044 to 5,319 s each on 4 vCPUs (AMD EPYC, Intel Xeon).", "r²SCAN relaxation in our DFT code, 128 runs (162 atoms): 120 to 1,355 s each on 16 vCPUs (AMD EPYC, Intel Xeon).", "HSE06 single point in our DFT code, 4 runs (162 atoms): 487 to 841 s each on 16 vCPUs (AMD EPYC)."]}